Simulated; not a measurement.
{"formula": "OsBr6Cl", "space_group": "C2/c", "property": "Mössbauer parameters", "of": {"nucleus": "189Os"}, "method": {"name": "r²SCAN+rVV10", "program": "dft", "known_error": "These runs use the DFT code's usual PAW data, as the ground state did."}, "notes": ["The parameters are for atoms at rest. Velocities are for the γ ray of 36.2 keV. The coupling is eQVzz, for the ground level's tabulated quadrupole moment Q of +860 mb (Stone, IAEA, INDC(NDS)-0833, 2021).", "The hyperfine field rests on the calculated magnetic order, leaves out its orbital and dipolar parts, which can be as large, and isn't given as a value. It has hardly been tested at this nucleus, and may be several times off.", "The isomer shift is against a source of ¹⁸⁹Ir, from the density at the nucleus by a straight line that is fitted to the measured shifts of 5 sites. So few sites, none of them in an alloy, make the known error itself unsure, and three of them are complex ions, which we calculated in salts of our own choice. We haven't compared this nucleus's calculated couplings with measured ones.", "Spin–orbit coupling is left out, which can move the gradients at and beside Os. In our tests it moved some heavy elements' by next to nothing, and Bi's in Bi₂Se₃ by over half.", "The gradients are those of the magnetic state, whose order, uneven filling of the orbitals or slight distortion can give a site a gradient or an asymmetry that the structure's symmetry forbids.", "The gradient at Os depends on how its open d shell is filled, which spin–orbit coupling, left out here, can change. In our tests on four salts of Fe with nearly degenerate d orbitals, the splittings were mostly 1.6 to 3 times too large.", "The remaining notes are on the crystal's structure and ground state.", "Without a U, the gap in r²SCAN+rVV10 of a compound with moments on an open d shell can be several times too narrow.", "The magnetic orders were compared without spin–orbit coupling, which is strong on Os, and can change which is lowest.", "r²SCAN+rVV10 can choose the wrong magnetic order, or give one to a crystal that really has none."], "caution": "The crystal's structure or ground state is in some doubt; see the notes after the results.", "values": {"sites": {"Os": {"isomer_shift_mm_per_s": 0.42, "quadrupole_coupling_mm_per_s": 14.22, "Vzz_1e21_V_per_m2": 20.0, "asymmetry": 0.12, "Vzz_axis": "towards a neighbouring Br", "contact_hyperfine_field_T": null}}}, "structure": {"cell": {"a": 10.404, "b": 8.432, "c": 11.168, "beta": 79.77}, "sites": [["Os", "4c", 0.25, 0.25, 0], ["Br", "8f", 0.0257, 0.1726, 0.0783], ["Br", "8f", 0.1832, 0.473, 0.5028], ["Br", "8f", 0.2258, 0.2235, 0.7809], ["Cl", "4e", 0, 0.772, 0.25]], "relaxed_in": "r²SCAN+rVV10", "starting_structure": "a calculated one from the Alexandria database"}, "ground_state": {"method": "r²SCAN+rVV10", "program": "dft", "energy_above_hull_meV_per_atom": 91, "magnetic_order": "antiferromagnetic"}, "notes_on_the_results": {"notes": ["At Os the calculation gives a contact hyperfine field of size 48.1 T.", "By Löwdin's projections in the DFT code, Os's d orbitals hold 6.42 electrons, and dxy + dx²−y² − (dxz + dyz)/2 − dz² is +0.01, with z along the axis of Vzz. These counts move charge from anions to cations, so they compare only between sites with like neighbours, and to about 0.03 electron. A positive imbalance makes Vzz more positive, but uneven p orbitals, which aren't counted, often outweigh it.", "The remaining notes are on the crystal's structure and ground state.", "The crystal's relaxation moved far from the starting structure."]}, "run_times": {"this_property": ["r²SCAN+rVV10 single point with electric field gradients (32 atoms, 48 k-points, spin-polarised): 19 s on 16 vCPUs (AMD EPYC).", "r²SCAN+rVV10 single point (32 atoms, 48 k-points, spin-polarised): 83 s on 16 vCPUs (Intel Xeon).", "Together these used 27 vCPU-minutes."]}}